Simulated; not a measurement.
{"compound": "C20H40Cl2N4Si2", "formula": "C20H40Cl2N4Si2", "g_per_mol": 463.6, "smiles": "CC(C)(C)N1C=CN(C(C)(C)C)[Si]1(Cl)[Si]1(Cl)N(C(C)(C)C)C=CN1C(C)(C)C", "crystal": "The start is a measured structure (at 100 K, 2005, Journal of the American Chemical Society; COD 4100331). As it's used here, it's in P2_1/c and is made of molecules, with 4 C20H40Cl2N4Si2 in a primitive cell.", "method": "Plane-wave PAW DFT in VASP 6.6.1, at 520 eV, without spin–orbit coupling. rev-vdW-DF2 relaxed the crystal, with its cell and in its starting symmetry unless a mode at Γ proved clearly unstable, and the free molecule. r²SCAN-D4, r²SCAN+rVV10 and, in all but the dearest crystals, PBE0-D4 are single points on those structures. The compound is taken to stay this crystal and to evaporate whole: melting, other crystal forms, the loss of a ligand and decomposition weren't calculated, so a value doesn't show that it can be sublimed. Each molecule is in a cube that keeps it over 9 Å from its images, with a dipole correction. The crystal's k-mesh is 2×2×1 for its energies, in a primitive cell of 9.8×12.5×20.5 Å, and repeats over at least 10.5 Å for its relaxation. PBE0's exact exchange is cut off at 7 Å in both phases. No larger or smaller molecule was tried in the vapour. Its vibrations weren't calculated, so it has no vapour pressure, and the crystal's stability is untested.", "known_errors": ["In a check against measurements, rev-vdW-DF2 met our marks for enthalpies and temperatures, but missed our mark for changes between like compounds. They're mostly halides, carbonyls, cyclopentadienyls and β-diketonates, with no amide or alkoxide. Some vibrations, single points and gases' shapes were redone after its first scores.", "On 69 measured crystals the enthalpy's mean error was 13% in rev-vdW-DF2, 13% in r²SCAN-D4, 19% in r²SCAN+rVV10 and 11% in PBE0-D4, with biases of +8%, +3%, +17% and +3%. Part of that is the measurements', as two of one compound differ by 13% on average, in the 39 that have several. In rev-vdW-DF2 the change between 92 like pairs was off by 14 kJ/mol (81% of its mean size), with the right sign in 40 of the 53 changes of 10 kJ/mol or more.", "On 29, the kelvins at which a measured pressure is reached were off by 8%, 12%, 8% and 12%, in that order of methods, and the pressures by a mean 1.0, 1.6, 1.0 and 1.7 powers of ten. For the 16 metal-organics, hypothetical packings included, log10 of the calculated pressure over the measured one averaged +1.2, +1.9, +0.1 and +2.4, and 9 M(acac)3's entropies of sublimation were 12 to 20% too high, which r²SCAN+rVV10's high enthalpies offset.", "Hypothetical packings were off by 24% in 25 enthalpies and 15% in 6 temperatures, in rev-vdW-DF2. The worst temperature, ZrBr4's, was off by -44%.", "A second DFT program, our DFT code, repeated 44 early crystals' static energies on the same structures. It differed by a mean 1.5% in r²SCAN+rVV10, but was always lower in rev-vdW-DF2: by 4 to 7% for compounds with carbon, and by up to 18% for halides.", "In small crystals, 680 eV (six tested) or finer grids (five) moved the static energies by 0.6% at most. Another 3 Å on the least vacuum and the mesh's least repeat (eleven) moved them by up to 0.3%, or 2% in SbI3. A larger cell for the vibrations moved six crystals' entropies by up to 1.6%, and their lowest optical modes by up to 7%, but in 39 whose first cell had forces of over 0.04 eV/Å it moved the entropy by up to 6%, and in 17 of those a low mode by 10 to 58%. ", "For a random 30 early molecules of over 35 atoms, a longer search of the gas's shapes, from another seed, gained at most 0.6 kJ/mol (0.3% of the static energy). "], "spin": {"net_unpaired_electrons": "0", "about": "No other spin of the crystal's own molecule was calculated."}, "sublimation": [{"change": "C20H40Cl2N4Si2, crystal → C20H40Cl2N4Si2, gas", "static_energy_kJ_per_mol": {"rev-vdW-DF2": 137.1, "r²SCAN-D4": 118.7, "r²SCAN+rVV10": 140.5, "PBE0-D4": 111.8, "range": "28.7 kJ/mol, 23% of their mean size"}, "enthalpy_at_298_K_kJ_per_mol_guessed_as_2RT_less": {"rev-vdW-DF2": 132.1, "r²SCAN-D4": 113.8, "r²SCAN+rVV10": 135.5, "PBE0-D4": 106.9, "range": "28.6 kJ/mol, 23% of their mean size"}}], "parts_of_the_first_static_energy_kJ_per_mol": {"parting_the_rigid_molecules_in_rev-vdW-DF2": 144.0, "their_relaxing_in_the_gas_in_rev-vdW-DF2": -6.9, "the_D4_term_of_r²SCAN-D4": 88.0, "the_D4_term_of_PBE0-D4": 134.0}, "in_rev-vdW-DF2": {"mean_bonds_Å": {"measured": {"Si–Cl": 2.101, "Si–N": 1.73, "Si–Si": 2.391}, "relaxed_crystal": {"Si–Cl": 2.139, "Si–N": 1.747, "Si–Si": 2.396}, "gas": {"Si–Cl": 2.134, "Si–N": 1.746, "Si–Si": 2.385}}, "crystal": {"density_g_per_cm3": 1.224, "short_contacts_between_molecules_Å": {"C···H": 2.73, "Cl···H": 2.81, "H···H": 2.29}, "space_group": "P2_1/c", "hall_symbol": "-P 2ybc", "cell_Å_and_degrees": [12.54, 9.83, 20.508, 90.0, 95.836, 90.0], "fractional_sites": "Cl 0.1274 0.9655 0.8608; Cl 0.2357 0.5801 0.7463; Si 0.1452 0.7583 0.8922; Si 0.2867 0.6441 0.8440; N 0.1674 0.7457 0.9776; N 0.0186 0.6843 0.8888; N 0.4137 0.7177 0.8454; N 0.3340 0.5074 0.8934; C 0.0722 0.6978 0.0009; C 0.9936 0.6639 0.9537; C 0.4889 0.6287 0.8785; C 0.4466 0.5167 0.9042; C 0.2816 0.7296 0.0836; C 0.1982 0.9518 0.0456; C 0.3466 0.8488 0.9883; C 0.8850 0.5282 0.8325; C 0.8429 0.7761 0.8451; C 0.9752 0.7032 0.7690; C 0.5209 0.9292 0.8572; C 0.3594 0.9144 0.7752; C 0.5231 0.7838 0.7567; C 0.3050 0.3557 0.9861; C 0.1597 0.3921 0.8957; C 0.3221 0.2588 0.8745; C 0.2474 0.8184 0.0235; C 0.9313 0.6728 0.8344; C 0.4540 0.8349 0.8092; C 0.2810 0.3799 0.9122; H 0.0671 0.6866 0.0532; H 0.9174 0.6187 0.9628; H 0.5740 0.6528 0.8823; H 0.4926 0.4383 0.9319; H 0.2158 0.7136 0.1145; H 0.3469 0.7803 0.1145; H 0.3108 0.6298 0.0686; H 0.1770 0.0196 0.0034; H 0.2552 0.0048 0.0812; H 0.1246 0.9319 0.0692; H 0.3856 0.7544 0.9739; H 0.4052 0.9067 0.0211; H 0.3262 0.9114 0.9442; H 0.8223 0.5185 0.7912; H 0.8488 0.5044 0.8778; H 0.9478 0.4523 0.8261; H 0.8078 0.7565 0.8913; H 0.7784 0.7708 0.8044; H 0.8756 0.8801 0.8469; H 0.9091 0.6987 0.7294; H 0.0106 0.8058 0.7686; H 0.0356 0.6280 0.7579; H 0.4706 0.9754 0.8923; H 0.5567 0.0110 0.8299; H 0.5869 0.8738 0.8852; H 0.3092 0.8491 0.7409; H 0.3899 0.9981 0.7466; H 0.3092 0.9583 0.8108; H 0.5945 0.7286 0.7785; H 0.5505 0.8705 0.7287; H 0.4763 0.7149 0.7224; H 0.3914 0.3425 0.0006; H 0.2638 0.2627 0.0002; H 0.2764 0.4424 0.0136; H 0.1256 0.4712 0.9254; H 0.1215 0.2945 0.9062; H 0.1388 0.4150 0.8433; H 0.3001 0.2707 0.8214; H 0.2861 0.1637 0.8904; H 0.4100 0.2492 0.8830"}, "gas": {"C20H40Cl2N4Si2": {"search": "The learned potential OrbMol-v2 relaxed 32 shaken starts, with any groups turned, and no other isomer tried. DFT relaxed the shape that it has in the crystal's start, and the potential's lowest. They ended within 0.3 kJ/mol.", "dipole_D": 1.48, "structure_Å": "Cl -1.941 1.504 1.539; Cl 1.689 1.676 -1.654; Si -1.209 0.176 0.038; Si 1.167 0.360 -0.057; N -1.719 -1.465 0.362; N -2.140 0.279 -1.433; N 2.061 0.713 1.397; N 1.929 -1.199 -0.266; C -2.644 -1.848 -0.630; C -2.849 -0.928 -1.598; C 2.951 -0.353 1.644; C 2.898 -1.360 0.746; C -1.462 -3.737 1.317; C -2.902 -2.021 2.459; C -0.401 -1.765 2.411; C -1.676 1.099 -3.712; C -3.883 1.599 -2.599; C -1.813 2.697 -1.775; C 1.462 1.611 3.614; C 1.358 3.068 1.568; C 3.569 2.370 2.456; C 2.038 -3.545 -1.055; C 0.686 -1.848 -2.281; C 3.197 -1.711 -2.325; C -1.627 -2.240 1.626; C -2.373 1.403 -2.376; C 2.110 1.925 2.256; C 1.967 -2.068 -1.471; H -3.109 -2.829 -0.601; H -3.492 -1.073 -2.461; H 3.603 -0.333 2.512; H 3.511 -2.256 0.784; H -2.361 -4.169 0.853; H -1.278 -4.287 2.253; H -0.609 -3.902 0.644; H -3.006 -0.962 2.736; H -2.868 -2.623 3.381; H -3.795 -2.317 1.888; H -0.338 -2.310 3.366; H -0.469 -0.692 2.652; H 0.530 -1.945 1.851; H -1.903 1.881 -4.454; H -2.015 0.133 -4.118; H -0.585 1.056 -3.577; H -4.340 0.761 -3.145; H -4.050 2.511 -3.193; H -4.402 1.711 -1.635; H -1.886 3.506 -2.517; H -2.379 2.996 -0.881; H -0.751 2.594 -1.510; H 0.392 1.388 3.489; H 1.559 2.470 4.297; H 1.945 0.741 4.086; H 1.874 3.387 0.651; H 1.298 3.930 2.250; H 0.326 2.781 1.317; H 4.149 1.656 3.058; H 3.588 3.337 2.983; H 4.070 2.493 1.484; H 1.948 -4.183 -1.948; H 1.217 -3.794 -0.367; H 2.990 -3.797 -0.567; H -0.208 -2.131 -1.705; H 0.715 -2.462 -3.194; H 0.586 -0.798 -2.598; H 4.122 -1.821 -1.739; H 3.135 -0.671 -2.677; H 3.263 -2.375 -3.201"}}}, "run_times": ["r²SCAN single point on a molecule, to choose its spin, in VASP (68 atoms): 53 s on 32 vCPUs (AMD EPYC).", "rev-vdW-DF2 relaxation of a crystal and its cell in VASP (272 atoms): 1,417 s on 32 vCPUs (AMD EPYC).", "single points on a crystal, up to r²SCAN+rVV10, in VASP (272 atoms): 645 s on 32 vCPUs (AMD EPYC).", "single points on a crystal, up to PBE0, in VASP (272 atoms): 5,350 s on 32 vCPUs (AMD EPYC).", "rev-vdW-DF2 single point on a molecule in its crystal's shape, in VASP (68 atoms): 112 s on 32 vCPUs (AMD EPYC).", "a search of a molecule's shapes, with the learned potential OrbMol-v2 (68 atoms): 179 s on 8 vCPUs (Intel Xeon).", "rev-vdW-DF2 relaxation of a molecule in VASP, 2 runs (68 atoms): 397 to 1,190 s each on 32 vCPUs (AMD EPYC, Intel Xeon).", "single points on a molecule, up to r²SCAN+rVV10, in VASP (68 atoms): 305 s on 32 vCPUs (AMD EPYC).", "single points on a molecule, up to PBE0, in VASP (68 atoms): 236 s on 32 vCPUs (AMD EPYC)."]}